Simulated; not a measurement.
{"step": "SiHCl2* → SiCl2* + H*", "face": "NiSi₂(111)", "about": "Part of a network of reactions for the thermal atomic layer deposition of NiSi2 on itself. The slab was cut from the crystal at rev-vdW-DF2's lattice (a = 5.437 Å), and is 10.9 Å thick, with its lowest 50% of atoms held and Si outermost. In rev-vdW-DF2 it had the lowest surface energy of 18 endings of 9 low-index faces that aren't polar, each in its smallest cell, at chemical potentials midway between those of the film's equilibria with its two neighbouring solids. In rev-vdW-DF2's tests of this slab with Cl, CO and an adatom, a finer k-mesh than the energies' moved an energy of adsorption by up to 0.02 eV (2.5%), a wider cell (where the site was the same) by 0.009 eV (1.1%), and more held layers by 0.01 eV (1.2%), where the percentages are of those energies' mean size.", "method": "Plane-wave PAW DFT in our DFT code. rev-vdW-DF2 made the structures and vibrations, from starts that learned potentials proposed, and r²SCAN+rVV10, optB88-vdW and RPBE are single points on those structures. optB88-vdW is close kin to rev-vdW-DF2, so their agreement shows little, and RPBE has no dispersion, so it binds large fragments too weakly. A star marks what is adsorbed. Each fragment is alone in its cell on a clean face, where a film that grows is crowded and rough. Energies are electronic, with no zero-point energy unless they say so. The slab is Ni36Si72, with its lowest 54 atoms held, in a cell of 1.15 nm² by 27.5 Å, with a dipole correction. Its k-mesh is 2×2 shifted for structures and 3×3 shifted for energies, which are extrapolated from a Gaussian smearing of 0.2 eV. Each energy had a search for lower electronic states. rev-vdW-DF2's also tested for a magnet, and the other methods have spin only where it found one. Wavenumbers are with the slab held still, so by the reduced mass the stretch of a bond to one of its atoms is too low, by up to about half where that atom is much the lighter. Reactants and products are each at their lowest found, and apart, from runs that aren't among those timed here. Atoms count as bonded within 1.22 times the sum of their covalent radii plus 0.1 Å, and hollows of different stacking aren't told apart.", "search": "The learned potential PET-MAD began 18 scans and 40 guesses with the bonds half made, and refined the lowest, which it also tried at 24 other places. Another learned potential climbed from 32 copies of the lowest tops. DFT tried 2 of the lowest paths, and a lower one may exist. Moves between sites and conformers are taken to be faster than the step. One calculator jumped between all these structures, which is the likely cause of any warning on its trajectory's energy.", "known_errors": ["Against 15 barriers of small molecules on Ru, Rh, Ir and NiAl, derived from measurements (three are those of functionals that match molecular beams, one of them RPBE), the mean absolute error was 0.41 eV (46% of the mean size) in rev-vdW-DF2, 0.50 (55%) in r²SCAN+rVV10, 0.35 (39%) in optB88-vdW and 0.16 (18%) in RPBE. On average rev-vdW-DF2 put the 7 from the gas 0.56 eV (77%) too low, the 5 splittings on the surface 0.29 eV (31%) too low and the 3 recombinations 0.28 eV (22%) too high. In rev-vdW-DF2, 29 differences between them of over 0.2 eV (0.87 on average) were 58% off, and 86% had the right sign. So rev-vdW-DF2 missed our pass mark (0.2 eV and 25%, with differences under 50% off and 85% right in sign). RPBE met it. Trends between faces are barely tested. No measured case had a halogen, a precursor or a large ligand, or was on Mo or a silicide.", "A random 162 steps were searched again on PET-MAD alone, about three times as hard and from another seed. In rev-vdW-DF2 its top was over 0.1 eV lower (about 14% of a typical barrier) in 24, and that much higher in 11. Only 10 of the lower ones were converged saddles that lead to the products, and those were at most 0.5 eV lower.", "As a test of the program alone, VASP made r²SCAN+rVV10 single points on the same structures for 1099 steps of smaller fragments without spin. Its barriers differed from our DFT code's by a mean 0.004 eV (0.6% of their mean size), and by at most 0.03."], "outcome": "The top is a saddle that was converged on DFT's forces, with a negative curvature along its mode. DFT relaxations from its two sides gave the structures before and after it. Those could stop at 0.05 eV/Å, so either may be a shelf and no true minimum.", "top_above_the_reactants_eV": {"rev-vdW-DF2": 0.88, "r²SCAN+rVV10": 0.97, "optB88-vdW": 0.96, "RPBE": 0.92, "range": "0.09 eV, 10% of their mean size (0.09 eV without RPBE)"}, "reaction_energy_eV": {"rev-vdW-DF2": 0.19, "r²SCAN+rVV10": 0.21, "optB88-vdW": 0.21, "RPBE": 0.16, "range": "0.05 eV, 26% of their mean size (0.02 eV without RPBE)", "signs": "agree"}, "rates": {"about": "By transition-state theory, at kT/h over the highest in free energy of the top and the two sides, with no tunnelling, diffusion or count of equivalent paths. Where two fragments meet, a constant is per site, and is to be multiplied by both coverages. The adsorbate's atoms vibrate harmonically on a rigid slab, with imaginary modes and those under 50 cm⁻¹ raised to that, which understates the entropy of what is loosely bound.", "°C": [200, 300, 400], "forward": {"rev-vdW-DF2_zero_point_change_to_the_top_eV": -0.08, "rev-vdW-DF2_prefactor_over_the_top_at_300_°C_per_s": "2.6e+12", "log10_rate_constant_per_s": {"rev-vdW-DF2": [3.8, 5.4, 6.4], "r²SCAN+rVV10": [2.9, 4.6, 5.8], "optB88-vdW": [3.0, 4.7, 5.9], "RPBE": [3.4, 5.0, 6.1], "range": [0.9, 0.8, 0.6], "range_without_RPBE": [0.9, 0.8, 0.6]}}, "backward": {"rev-vdW-DF2_zero_point_change_to_the_top_eV": -0.04, "rev-vdW-DF2_prefactor_over_the_top_at_300_°C_per_s": "3.4e+12", "log10_rate_constant_per_s": {"rev-vdW-DF2": [5.6, 6.8, 7.7], "r²SCAN+rVV10": [4.9, 6.3, 7.2], "optB88-vdW": [5.0, 6.3, 7.3], "RPBE": [4.8, 6.2, 7.1], "range": [0.8, 0.6, 0.6], "range_without_RPBE": [0.7, 0.5, 0.5]}}}, "in_rev-vdW-DF2": {"apart": {"SiHCl2*": "Si to 1 Si", "SiCl2*": "Si to 2 Si", "H*": "H to 1 Si"}, "along_the_path": {"before": {"eV_against_the_top_on_the_structures_mesh": -0.88, "parting_Si2–H3_Å": 1.49, "bonded": "Si to 1 Si"}, "top": {"eV_against_the_top_on_the_structures_mesh": 0.0, "parting_Si2–H3_Å": 1.76, "bonded": "Si to 1 Ni and 2 Si; H to 1 Si"}, "after": {"eV_against_the_top_on_the_structures_mesh": -0.56, "parting_Si2–H3_Å": 3.12, "bonded": "Si to 1 Ni and 1 Si; H to 1 Si"}}, "at_the_top": {"bonds_to_the_slab_Å": {"Si2–Si(s)": [2.37, 2.85], "Si2–Ni(s)": [2.65], "H3–Si(s)": [1.66]}, "own_bonds_Å": {"Cl1–Si2": 2.1, "Si2–H3": 1.76, "Si2–Cl4": 2.08}, "bader_charge_e": -0.46, "bader_charges_e": {"Cl1": -0.71, "Si2": 1.58, "H3": -0.62, "Cl4": -0.72}, "work_function_eV": {"clean": 4.74, "with_it": 5.01}, "d_band_centre_of_the_bonded_atoms_when_clean_eV": -2.67, "largest_move_of_a_slab_atom_Å": 0.07, "wavenumbers_cm-1": "129i 45 52 83 114 164 234 425 491 546 697 1326", "structure_Å": "Cl1 0.00 0.00 2.98; Si2 -1.47 -0.85 1.74; H3 -2.16 0.76 1.61; Cl4 -2.79 -1.79 3.04; Ni(s) -2.35 -0.96 -0.76; Si(s) -2.33 1.28 0.04; Si(s) -0.36 -2.09 0.05"}}, "run_times": ["a search for a fragment's poses with the learned potential PET-MAD (112 atoms): 816 s on 16 vCPUs (AMD EPYC).", "a search for a step's saddles with the learned potential PET-MAD (112 atoms): 1,101 s on 16 vCPUs (Intel Xeon).", "rev-vdW-DF2 search for a saddle and its ends in our DFT code, with the learned potential PET-MAD choosing the steps (112 atoms): 869 s on 16 vCPUs (AMD EPYC).", "rev-vdW-DF2 relaxation of a slab in our DFT code (108 atoms): 33 s on 16 vCPUs (AMD EPYC).", "rev-vdW-DF2 single point on a slab in our DFT code, with a search for lower electronic states, 3 runs (108 to 112 atoms): 26 to 305 s each on 16 vCPUs (AMD EPYC).", "r²SCAN+rVV10 single point on a slab in our DFT code, with a search for lower electronic states, 2 runs (108 to 112 atoms): 128 to 602 s each on 16 vCPUs (AMD EPYC, Intel Xeon).", "optB88-vdW single point on a slab in our DFT code, with a search for lower electronic states, 2 runs (108 to 112 atoms): 47 to 101 s each on 16 vCPUs (AMD EPYC).", "RPBE single point on a slab in our DFT code, with a search for lower electronic states, 2 runs (108 to 112 atoms): 45 to 66 s each on 16 vCPUs (AMD EPYC).", "searches for saddles and their ends with a learned potential, and not DFT (112 atoms): 9 s on one shared H100.", "rev-vdW-DF2 force constants of an adsorbate by finite differences in our DFT code (112 atoms): 547 s on 16 vCPUs (AMD EPYC)."]}